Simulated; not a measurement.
{"formula": "Sr3Pd2Zn9", "space_group": "Immm", "property": "Bader charges", "method": {"name": "r²SCAN, with Bader's analysis of the density", "program": "our DFT code", "known_error": "In our tests on over 100 crystals, our DFT code's and VASP's mean charges of an element differed by 0.01 e in the median, and by about 0.3 e at most, in perchlorates, where our DFT code's match a calculation with all the electrons."}, "notes": ["Sites are numbered by element in the order of the structure's list, and are given only where an element's atoms differ by 0.05 e or more.", "A Bader charge is not an oxidation state: in a salt it's usually smaller, and in an alloy it also counts how the atoms share the space.", "Our own script averages the atoms' charges, and gives any maximum of the density on a bond between two like atoms of a non-metal or metalloid to those atoms.", "Electrons between the atoms, as in an electride, count as an atom's unless the density has a maximum there."], "values": {"mean_charges_e": {"Sr": 1.33, "Pd": -0.81, "Zn": -0.26}, "charges_of_unlike_sites_e": {"Zn1": -0.12, "Zn2": -0.24, "Zn3": -0.32}, "mean_basin_volumes_Å3": {"Sr": 18.6, "Pd": 22.2, "Zn": 19.5}}, "structure": {"cell": {"a": 4.414, "b": 9.396, "c": 13.275}, "sites": [["Sr", "2a", 0, 0, 0], ["Sr", "4i", 0, 0, 0.3019], ["Pd", "4h", 0, 0.1973, 0.5], ["Zn", "2d", 0.5, 0, 0.5], ["Zn", "8l", 0, 0.2853, 0.1185], ["Zn", "8l", 0, 0.349, 0.3359]], "relaxed_in": "r²SCAN", "starting_structure": "a calculated one from the Alexandria database"}, "ground_state": {"method": "r²SCAN", "program": "our DFT code", "energy_above_hull_meV_per_atom": 50, "magnetic_order": "none"}, "run_times": {"this_property": ["Our DFT code, r²SCAN single point with Bader charges (14 atoms, 324 k-points): 17 s on 16 vCPUs (AMD EPYC)."]}}